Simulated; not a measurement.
{"formula": "Ti3Ag", "space_group": "P4/nmm", "property": "plasma frequency and Fermi velocity", "method": {"name": "r²SCAN", "program": "The DFT code and BoltzTraP2 26.3.1", "known_error": "In our tests on 28 metals, its plasma frequencies missed the measured ones by 13% in the median and were mostly too high, most of all in the magnets Fe and FeSn, at 1.7 and 2.6 times the measured."}, "notes": ["BoltzTraP2 interpolated the bands from 2392 irreducible k-points. The sums over the Fermi surface are at 300 K, without spin–orbit coupling. The plasma frequency is Drude's, unscreened. All electrons are taken to have one mean free path λ, which isn't calculated. Correlations that make electrons heavier are left out."], "caution": "The crystal's structure or ground state is in some doubt; see the notes after the results.", "structure": {"origin_choice": 2, "cell": {"a": 2.894, "c": 16.466}, "sites": [["Ti", "2c", 0.25, 0.25, 0.063], ["Ti", "2c", 0.25, 0.25, 0.3096], ["Ti", "2c", 0.25, 0.25, 0.8103], ["Ag", "2c", 0.25, 0.25, 0.5633]], "relaxed_in": "r²SCAN", "starting_structure": "a calculated one from the Alexandria database"}, "values": {"plasma_frequency_eV": 3.6, "rms_fermi_velocity_1e5_m_per_s": 2.93, "resistivity_times_mean_free_path_1e-16_ohm_m2": 12.3, "lowest_plasma_frequency_eV": 2.83, "highest_plasma_frequency_eV": 3.93, "resistivity_times_mean_free_path_along_best_axis_1e-16_ohm_m2": 10.3, "resistivity_times_mean_free_path_along_worst_axis_1e-16_ohm_m2": 20.3}, "ground_state": {"method": "r²SCAN", "program": "dft", "energy_above_hull_meV_per_atom": 59, "magnetic_order": "none"}, "notes_on_the_results": {"notes": ["The plasma frequency is 3.93 eV in the ab plane and 2.83 along c, with a root mean square of 3.60. On their own k-mesh, these sums have 1.00 states per eV and atom at the Fermi level.", "The resistivity times λ is 10.3 × 10⁻¹⁶ Ω m² in the ab plane and 20.3 along c, with a harmonic mean of 12.3.", "The remaining notes are on the crystal's structure and ground state.", "Learned potentials relaxed some other structures of this formula and put them higher, and DFT didn't calculate them, so one may still be lower."]}, "run_times": {"this_property": ["r²SCAN single point with band energies, 7 runs (8 atoms, 392 k-points): from 9 s (bands at 63 k-points) to 47 s (bands at 320 k-points) on 4 vCPUs (Intel Xeon 6975P-C), summing to 3.8 min.", "r²SCAN single point with band energies, 3 runs (8 atoms, 392 k-points): from 15 s (bands at 1,196 k-points) to 35 s (bands at 972 k-points) on 16 vCPUs (AMD EPYC), summing to 77 s.", "BoltzTraP2, band interpolation and Boltzmann transport, 5 runs (8 atoms): from 5 s (8 bands, 63 irreducible k-points) to 39 s (9 bands, 2,392 irreducible k-points) on 4 vCPUs (Intel Xeon), summing to 64 s.", "Together these used 40 vCPU-minutes."]}}